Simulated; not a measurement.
{"formula": "Na2BiAsTe4", "space_group": "P2/m", "property": "band gap", "method": {"name": "HSE06, without phonons or spin–orbit coupling, but for the values that name the coupling", "program": "dft", "known_error": "In our tests on 56 compounds of Tl, Pb or Bi, HSE06 without spin–orbit coupling missed the measured gap by 0.5 eV on average, and was usually too wide."}, "notes": ["HSE06's band edges were sought on its k-mesh, at points where the ground state's bands lie at or near their edges, and where its own levels pointed to a narrower gap. So a place that symmetry doesn't fix is usually taken from those bands, and is only rough.", "The change that spin–orbit coupling makes to the gap is from HSE06 made self-consistent with it.", "In our tests on 16 gaps under 4 eV, HSE06 with the coupling was 0.2 eV narrower than measured on average, and it can be 1 eV narrower in an ionic crystal.", "Coordinates of k are in the reciprocal axes of the conventional cell."], "structure": {"cell": {"a": 7.52, "b": 4.314, "c": 7.888, "beta": 108.33}, "sites": [["Na", "1a", 0, 0, 0], ["Na", "1e", 0.5, 0.5, 0], ["Bi", "1f", 0, 0.5, 0.5], ["As", "1g", 0.5, 0, 0.5], ["Te", "2m", 0.2628, 0, 0.7333], ["Te", "2n", 0.2768, 0.5, 0.2778]], "relaxed_in": "r²SCAN+rVV10", "starting_structure": "a calculated one from the Alexandria database"}, "values": {"band_gap_eV": 1.15, "gap_type": "indirect", "valence_top_at": "near k = (0.5, 0.12, 0)", "conduction_bottom_at": "zone-boundary point k = (0, 0, 0.5)", "least_direct_gap_eV": 1.52, "least_direct_gap_at": "zone-boundary point k = (0, 0, 0.5)", "band_gap_with_spin_orbit_eV": 0.89, "least_direct_gap_with_spin_orbit_eV": 1.05}, "ground_state": {"method": "r²SCAN+rVV10", "program": "dft", "energy_above_hull_meV_per_atom": 38, "band_gap_eV": 0.93, "band_gap_with_spin_orbit_eV": 0.73, "magnetic_order": "none"}, "run_times": {"this_property": ["HSE06 single point with band energies, 2 runs (8 atoms): 17 s (16 k-points, bands at 2 k-points) and 32 s (72 k-points, bands at 12 k-points) on 16 vCPUs (Intel Xeon).", "HSE06+SOC single point with band energies (8 atoms, 16 k-points, bands at 2 k-points): 67 s on 16 vCPUs (AMD EPYC).", "Together these used 31 vCPU-minutes."]}}